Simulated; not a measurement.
{"material": "amorphous Sn₄₂Si₂₄Zr₂₀In₁₄ oxide", "family": "amorphous oxide semiconductors", "design": {"base": "Sn", "second": "Zr", "second_percent": 20, "third": "In", "third_percent": 14, "fourth": "Si", "fourth_percent": 24}, "nominal_atomic_percent": {"In": 4.78, "O": 65.87, "Si": 8.19, "Sn": 14.33, "Zr": 6.83}, "method": "One cell of this glass, which learned potentials quenched from the melt and DFT then relaxed. One cell's values scatter about the glass's. Springs kept the hot anions from pairing. So fast a quench leaves more disorder than a real glass has, and the composition may really crystallise or unmix. VASP then calculated the cells in r²SCAN+rVV10 at one k-point, without spin. A cell counts as relaxed if no force is over 0.15 eV/Å. A learned potential proposes how the ions follow a strain or a field, and directions in which it slides are pinned. That can leave one cell's modulus a fifth too high. The moduli are Voigt's averages, an upper bound. Neighbours are counted within 1.32 times the cation's usual distance to its three nearest anions, and their means are over the cations. The mean bond length averages each kind of bond's median. The formation energy is from the elements' crystals and molecules, whose runs had their own cutoff and k-meshes, with no correction. The electrons' responses are plain r²SCAN's. The spectrum is of independent electrons on a finer mesh, with the empty bands raised by HSE06's shift. Tauc's line is fitted where α is 30,000 to 200,000 per cm, and no gap is given where it ends well below the cells' lowest transitions. The index is at 633 nm, from ε∞ in a finite field, with that spectrum's dispersion.", "check_against_measurements": {"summary": "Against measurements on dense films and bulk glasses of oxides and oxynitrides, this method's mean error, and its root-mean-square error in a change, were: density 1% low and 5% (45 cases); Young's modulus 18% low and 21% (29 cases); index 1% high and 3% (34 cases); dielectric constant κ 3% low and 37% (76 cases); Tauc gap 13% low and 23% (31 cases, and 1 with no value). Over amorphous materials of all sorts, they were 1% high and 2% for 50 bond lengths, and 1% high and 13% for 53 coordination numbers. No formation energy or thermal conductivity was compared.", "properties": {"density": {"bar": "met", "least_change_taken_as_resolved": "12%"}, "Young's modulus": {"bar": "missed, with an error in a change of 21% (23% among films), against a bar of 11% and 64% for predicting no change", "least_change_taken_as_resolved": "26%"}, "refractive index": {"bar": "missed, with an error in a change of 4.1% among films, against a bar of 3.5% and 19% for predicting no change", "least_change_taken_as_resolved": "7%"}, "dielectric constant κ": {"bar": "missed, with an error in a change of 37% (45% among films), against a bar of 15% and 90% for predicting no change", "least_change_taken_as_resolved": "57%"}, "mean bond length": {"bar": "missed, with an error in a change of 2.7% among films, against a bar of 2% and 22% for predicting no change", "least_change_taken_as_resolved": "4%"}, "mean coordination number": {"bar": "missed, with an error in a change of 13% (15% among films), against a bar of 10% and 69% for predicting no change", "least_change_taken_as_resolved": "17%"}}}, "atoms_in_the_cell": {"In": 6, "O": 65, "Si": 8, "Sn": 14, "Zr": 6}, "density_g_per_cm3": 5.666, "youngs_modulus_gpa": 111.694, "mean_coordination": 5.588, "mean_bond_length_angstrom": 2.026, "formation_energy_ev_per_atom": -2.365, "bulk_modulus_gpa": 106.892, "shear_modulus_gpa": 42.122, "failures": [], "structure_from_the_learned_potential": {"cubic_cell_side_angstrom": 10.698, "positions_angstrom": {"In": [[8.445, 5.79, 2.518], [6.973, 7.555, 9.787], [7.819, 0.571, 9.621], [2.529, 5.313, 2.385], [3.463, 4.044, 7.17], [2.315, 8.541, 2.329]], "O": [[4.484, 0.487, 6.308], [4.079, 5.661, 5.894], [8.807, 3.109, 1.256], [9.805, 10.352, 9.589], [9.796, 1.357, 4.667], [7.764, 1.823, 5.802], [4.506, 0.605, 1.43], [6.504, 1.071, 8.106], [9.54, 4.82, 8.434], [5.458, 8.46, 6.277], [7.617, 1.857, 3.22], [1.765, 7.889, 5.64], [6.244, 3.228, 1.347], [2.278, 3.214, 1.646], [8.805, 9.849, 4.012], [7.067, 6.325, 7.993], [5.604, 9.202, 3.499], [1.518, 4.432, 8.208], [0.673, 9.71, 3.255], [9.392, 6.029, 4.434], [9.365, 2.116, 9.428], [7.347, 9.384, 8.606], [2.596, 2.588, 5.93], [5.188, 6.502, 0.344], [1.503, 1.527, 3.333], [6.238, 9.119, 0.625], [1.765, 4.811, 4.418], [9.817, 5.84, 1.0], [4.745, 10.541, 9.566], [0.281, 3.798, 0.082], [9.214, 10.596, 6.734], [7.251, 0.887, 0.787], [5.023, 7.97, 8.824], [1.068, 1.436, 10.582], [0.754, 1.087, 8.059], [6.57, 6.359, 5.385], [3.822, 8.863, 0.769], [7.248, 4.434, 3.608], [7.499, 5.509, 0.126], [3.15, 2.423, 8.54], [3.104, 10.107, 3.671], [10.53, 3.508, 6.271], [8.55, 8.031, 6.231], [10.605, 6.049, 6.669], [5.386, 3.498, 6.274], [1.54, 8.089, 0.265], [1.073, 6.894, 2.83], [2.957, 9.56, 7.538], [4.376, 4.432, 2.987], [4.549, 5.252, 8.718], [10.381, 3.501, 3.342], [7.116, 7.314, 2.934], [3.756, 7.074, 2.778], [9.915, 0.639, 1.877], [4.183, 3.371, 0.062], [6.921, 10.358, 5.391], [7.989, 4.174, 6.247], [0.517, 8.591, 7.911], [2.554, 5.505, 0.147], [2.633, 7.084, 8.088], [7.112, 3.52, 9.213], [1.454, 0.248, 5.605], [9.124, 7.679, 9.507], [4.769, 1.987, 3.801], [9.476, 8.7, 1.746]], "Si": [[7.48, 2.193, 1.669], [9.787, 9.966, 2.697], [1.669, 0.071, 4.065], [10.655, 1.068, 9.424], [4.877, 10.134, 0.395], [1.934, 8.305, 7.225], [0.109, 4.6, 7.453], [8.58, 0.378, 5.337]], "Sn": [[10.353, 7.618, 0.353], [5.743, 4.547, 10.351], [0.666, 6.468, 4.768], [5.418, 7.79, 1.978], [9.035, 4.167, 10.222], [7.009, 8.395, 4.797], [5.209, 6.687, 7.22], [4.994, 0.166, 4.408], [5.495, 4.712, 4.617], [8.428, 6.064, 6.452], [9.331, 9.077, 7.934], [1.038, 2.907, 4.786], [4.341, 2.574, 1.952], [6.921, 2.815, 7.326]], "Zr": [[2.208, 3.492, 10.088], [3.306, 7.143, 9.981], [2.521, 0.909, 7.217], [0.226, 2.365, 1.653], [5.385, 9.968, 7.73], [8.653, 3.12, 4.491]]}}, "structure_relaxed_by_dft": {"cubic_cell_side_angstrom": 10.685, "positions_angstrom": {"In": [[8.438, 5.777, 2.506], [6.973, 7.545, 9.768], [7.814, 0.551, 9.623], [2.522, 5.317, 2.379], [3.462, 4.05, 7.16], [2.323, 8.54, 2.326]], "O": [[4.487, 0.496, 6.296], [4.075, 5.655, 5.873], [8.784, 3.102, 1.274], [9.81, 10.316, 9.588], [9.78, 1.341, 4.636], [7.777, 1.814, 5.82], [4.486, 0.615, 1.423], [6.509, 1.07, 8.102], [9.523, 4.819, 8.429], [5.462, 8.449, 6.263], [7.564, 1.828, 3.232], [1.752, 7.896, 5.615], [6.223, 3.222, 1.352], [2.264, 3.218, 1.645], [8.786, 9.812, 4.012], [7.046, 6.311, 7.979], [5.607, 9.204, 3.486], [1.515, 4.436, 8.213], [0.665, 9.701, 3.257], [9.371, 6.059, 4.417], [9.353, 2.097, 9.44], [7.348, 9.368, 8.588], [2.588, 2.6, 5.92], [5.166, 6.492, 0.35], [1.498, 1.533, 3.333], [6.229, 9.111, 0.611], [1.755, 4.818, 4.416], [9.821, 5.826, 0.992], [4.727, 10.544, 9.54], [0.272, 3.778, 0.081], [9.234, 10.574, 6.73], [7.219, 0.877, 0.791], [5.026, 7.975, 8.821], [1.075, 1.418, 10.593], [0.763, 1.093, 8.062], [6.572, 6.352, 5.367], [3.816, 8.859, 0.76], [7.24, 4.42, 3.596], [7.491, 5.505, 0.144], [3.158, 2.424, 8.523], [3.104, 10.102, 3.671], [10.519, 3.493, 6.279], [8.54, 8.021, 6.235], [10.591, 6.042, 6.657], [5.384, 3.488, 6.262], [1.55, 8.085, 0.249], [1.073, 6.9, 2.813], [2.96, 9.549, 7.525], [4.368, 4.437, 2.977], [4.545, 5.249, 8.717], [10.352, 3.509, 3.35], [7.11, 7.303, 2.92], [3.762, 7.076, 2.791], [9.881, 0.631, 1.869], [4.173, 3.372, 0.056], [6.919, 10.345, 5.4], [7.98, 4.165, 6.235], [0.535, 8.553, 7.922], [2.536, 5.503, 0.136], [2.677, 7.06, 8.033], [7.101, 3.521, 9.212], [1.449, 0.249, 5.608], [9.117, 7.648, 9.486], [4.74, 2.002, 3.8], [9.467, 8.672, 1.741]], "Si": [[7.453, 2.18, 1.679], [9.768, 9.945, 2.694], [1.663, 0.074, 4.064], [10.651, 1.052, 9.427], [4.866, 10.133, 0.382], [1.945, 8.29, 7.204], [0.108, 4.6, 7.449], [8.579, 0.366, 5.338]], "Sn": [[10.352, 7.604, 0.343], [5.735, 4.545, 10.349], [0.652, 6.474, 4.748], [5.415, 7.79, 1.973], [9.019, 4.161, 10.216], [7.012, 8.382, 4.783], [5.18, 6.689, 7.216], [5.003, 0.181, 4.397], [5.489, 4.709, 4.606], [8.414, 6.054, 6.451], [9.336, 9.053, 7.924], [1.03, 2.918, 4.782], [4.315, 2.578, 1.948], [6.916, 2.814, 7.325]], "Zr": [[2.202, 3.484, 10.067], [3.305, 7.139, 9.963], [2.526, 0.91, 7.208], [0.216, 2.358, 1.657], [5.4, 9.961, 7.714], [8.622, 3.1, 4.48]]}}, "run_times": ["melt and quench on the learned potential PET-MAD-S 1.6 (with VASP's single points, to correct its pressure), 6 runs (97 to 99 atoms): 2,174 to 6,059 s each on 16 vCPUs (AMD EPYC, Intel Xeon).", "r²SCAN+rVV10 relaxation in VASP, 6 runs (97 to 99 atoms): 380 to 1,095 s each on 16 vCPUs (AMD EPYC, Intel Xeon).", "r²SCAN response to a field in VASP, 4 runs (97 to 99 atoms): 1,955 to 5,400 s each on 16 vCPUs (AMD EPYC).", "r²SCAN+rVV10 force constants in VASP, 4 runs (97 to 99 atoms): 862 to 1,157 s each on 16 vCPUs (AMD EPYC, Intel Xeon).", "r²SCAN+rVV10 elastic constants in VASP, 6 runs (97 to 99 atoms): 1,174 to 1,887 s each on 16 vCPUs (AMD EPYC, Intel Xeon).", "HSE06 levels in VASP, 4 runs (97 to 99 atoms): 191 to 296 s each on 16 vCPUs (AMD EPYC).", "r²SCAN optical spectrum in VASP, 4 runs (97 to 99 atoms): 1,433 to 4,493 s each on 16 vCPUs (AMD EPYC, Intel Xeon)."]}